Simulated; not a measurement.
{"material": "GaN/Al₀.₈₇₅Ga₀.₁₂₅N on GaN(0001)", "family": "junctions of wurtzite nitrides and oxides", "design": {"substrate": "GaN", "face": "0001", "first": "GaN", "second": "Al0.875Ga0.125N"}, "junction": "GaN/Al₀.₈₇₅Ga₀.₁₂₅N on GaN(0001)", "substrate": "GaN", "face": "0001", "method": "VASP. Each layer is strained to the substrate's lattice and relaxed in r²SCAN+rVV10. Its band edges are HSE06's, plus the shift that spin–orbit coupling gives the valence edge in r²SCAN. A superlattice of the two, relaxed in r²SCAN, lines them up. An alloy's conduction edge is the centre of its lowest unfolded valley.", "check_against_measurements": {"summary": "Against ten measured wurtzite junctions, all with GaN or ZnO as one side, changes in the barrier for holes were worse than predicting none. That comes from ScAlN on GaN, which missed a second-hand value (Jin et al., 2020, as quoted by Lonergan et al., 2026) by 0.79 eV. Our DFT code gives the same barrier within 0.01, and the cause is unchecked. Scandium was left out of these rules after that was seen. The other nine missed by 0.07 on average, where their measured barriers average only 0.11 and none is over 0.25, so they miss the bar too. Of four barriers for electrons, two came out at about half the measured value, and one at over twice it. Larger barriers are unchecked, and the gaps weren't scored.", "properties": {"barrier for electrons": {"bar": "missed, with only four measured junctions against the six needed, which were 0.18 eV off on barriers that average 0.33", "least_change_taken_as_resolved": "0.35 eV"}, "barrier for holes": {"bar": "missed, with an error in a change of 0.25 eV, or 0.09 without one junction with scandium, where predicting no change has 0.17 and the bar is half of that", "least_change_taken_as_resolved": "0.35 eV"}}, "failed": {"barrier for holes, counting one junction with scandium, which was then left out of the family": "an error in a change of 0.25 eV, against a bar of 0.09 and 0.17 for predicting no change"}}, "limits": "The atoms are at rest and the interfaces abrupt. Each layer is taken as coherent and uniform, whether or not it could be grown so. This method's gaps are mostly too small, by up to about 0.3 eV in cubic III–V compounds, 0.5 in cubic II–VI ones and 0.9 in ZnO, so it can close a narrow gap that is really open. On this polar face the layers' polarisation gives them fields. The barriers are the steps at the interfaces, without those. An alloy's small cell can split its top valence bands without any strain, which lifts its valence edge. The small cell also mixes the valleys, so the conduction edge can lie 0.3 eV above the cell's lowest level, and is then uncertain by about 0.1. The line-up is the mean over two cuts of the alloy's cell, of which the first is shown.", "definition": "A barrier is the step in energy that a carrier meets in passing from the first layer into the second, as the mean of the superlattice's two interfaces. For electrons it is the second layer's conduction edge less the first's, and for holes the first layer's valence edge less the second's.", "barriers_eV": {"HSE06": {"electrons": 1.111, "holes": 0.464}, "HSE06 with spin–orbit coupling": {"electrons": 1.111, "holes": 0.466}}, "alignment_as_calculated": "of type I, with both carriers in the first layer", "fields_along_0001_in_the_superlattices_layers_MV_per_cm": [-4.7, 5.1], "first_layer": {"material": "GaN", "cell": "four atoms", "unstrained_a_by_Vegards_law_A": 3.182, "mean_strain_in_plane_percent": 0.0, "strain_along_growth_axis_percent": -0.0, "mean_tensile_stress_in_plane_GPa": 0.0, "mean_bond_lengths_A": {"Ga–N": 1.947}, "band_gap_eV": {"HSE06": 3.224, "HSE06 with spin–orbit coupling": 3.223}, "HSE06_valleys_above_conduction_edge_eV": {"Γ": [-0.0], "U": [2.18, 2.18, 2.18], "K": [3.11], "M": [3.15, 3.15, 3.15]}, "r2SCAN_splitting_of_top_two_valence_bands_eV": 0.004, "structure_before_relaxing": {"cell_A": [[3.182, 0.0, 0.0], [-1.591, 2.756, 0.0], [0.0, 0.0, 5.181]], "symbols": ["Ga", "N", "Ga", "N"], "positions_A": [[0.0, 1.837, 1.295], [0.0, 1.837, 3.238], [1.591, 0.919, 3.886], [1.591, 0.919, 0.648]]}, "structure_after_relaxing": {"cell_A": [[3.182, 0.0, 0.0], [-1.591, 2.756, 0.0], [0.0, 0.0, 5.181]], "symbols": ["Ga", "N", "Ga", "N"], "positions_A": [[0.0, 1.837, 1.291], [0.0, 1.837, 3.243], [1.591, 0.919, 3.881], [1.591, 0.919, 0.652]]}}, "second_layer": {"material": "Al0.875Ga0.125N", "cell": "one special quasirandom structure of 32 atoms", "unstrained_a_by_Vegards_law_A": 3.112, "mean_strain_in_plane_percent": 2.25, "strain_along_growth_axis_percent": -1.19, "mean_tensile_stress_in_plane_GPa": 10.2, "mean_bond_lengths_A": {"Al–N": 1.911, "Ga–N": 1.963}, "band_gap_eV": {"HSE06": 4.8, "HSE06 with spin–orbit coupling": 4.799}, "HSE06_valleys_above_conduction_edge_eV": {"Γ": [0.0], "U": [1.2, 1.2, 1.2], "K": [1.54], "M": [1.73, 1.72, 1.73]}, "r2SCAN_splitting_of_top_two_valence_bands_by_strain_and_the_cells_low_symmetry_eV": 0.385, "structure_before_relaxing": {"cell_A": [[6.364, 0.0, 0.0], [-3.182, 5.511, 0.0], [0.0, 0.0, 9.86]], "symbols": ["Al", "N", "Al", "N", "Al", "N", "Al", "N", "Al", "N", "Al", "N", "Al", "N", "Al", "N", "Al", "N", "Al", "N", "Al", "N", "Ga", "N", "Al", "N", "Al", "N", "Ga", "N", "Al", "N"], "positions_A": [[0.0, 1.837, 1.232], [0.0, 1.837, 3.081], [1.591, 0.919, 3.697], [1.591, 0.919, 0.616], [0.0, 1.837, 6.162], [0.0, 1.837, 8.011], [1.591, 0.919, 8.627], [1.591, 0.919, 5.546], [-1.591, 4.593, 1.232], [-1.591, 4.593, 3.081], [0.0, 3.674, 3.697], [0.0, 3.674, 0.616], [-1.591, 4.593, 6.162], [-1.591, 4.593, 8.011], [0.0, 3.674, 8.627], [0.0, 3.674, 5.546], [3.182, 1.837, 1.232], [3.182, 1.837, 3.081], [4.773, 0.919, 3.697], [4.773, 0.919, 0.616], [3.182, 1.837, 6.162], [3.182, 1.837, 8.011], [4.773, 0.919, 8.627], [4.773, 0.919, 5.546], [1.591, 4.593, 1.232], [1.591, 4.593, 3.081], [3.182, 3.674, 3.697], [3.182, 3.674, 0.616], [1.591, 4.593, 6.162], [1.591, 4.593, 8.011], [3.182, 3.674, 8.627], [3.182, 3.674, 5.546]]}, "structure_after_relaxing": {"cell_A": [[6.364, 0.0, 0.0], [-3.182, 5.511, 0.0], [0.0, 0.0, 9.873]], "symbols": ["Al", "N", "Al", "N", "Al", "N", "Al", "N", "Al", "N", "Al", "N", "Al", "N", "Al", "N", "Al", "N", "Al", "N", "Al", "N", "Ga", "N", "Al", "N", "Al", "N", "Ga", "N", "Al", "N"], "positions_A": [[0.007, 1.839, 1.217], [0.006, 1.837, 3.116], [1.591, 0.917, 3.673], [1.591, 0.919, 0.645], [0.003, 1.838, 6.129], [0.036, 1.859, 8.033], [1.591, 0.919, 8.61], [1.591, 0.915, 5.579], [-1.591, 4.594, 1.206], [-1.591, 4.596, 3.106], [-0.004, 3.674, 3.661], [-0.003, 3.672, 0.653], [-1.591, 4.593, 6.14], [-1.591, 4.593, 8.054], [-0.006, 3.672, 8.621], [-0.039, 3.656, 5.559], [3.175, 1.839, 1.217], [3.176, 1.837, 3.116], [4.773, 0.921, 3.658], [4.773, 0.921, 0.711], [3.179, 1.838, 6.129], [3.146, 1.859, 8.033], [4.773, 0.926, 8.623], [4.773, 0.959, 5.562], [1.591, 4.586, 1.213], [1.591, 4.589, 3.117], [3.186, 3.674, 3.661], [3.185, 3.672, 0.653], [1.591, 4.59, 6.132], [1.591, 4.553, 8.09], [3.188, 3.672, 8.621], [3.221, 3.656, 5.559]]}}, "superlattice_before_relaxing": {"cell_A": [[6.364, 0.0, 0.0], [-3.182, 5.511, 0.0], [0.0, 0.0, 30.352]], "symbols": ["Ga", "N", "Ga", "N", "Ga", "N", "Ga", "N", "Ga", "N", "Ga", "N", "Ga", "N", "Ga", "N", "Ga", "N", "Ga", "N", "Ga", "N", "Ga", "N", "Ga", "N", "Ga", "N", "Ga", "N", "Ga", "N", "Ga", "N", "Ga", "N", "Ga", "N", "Ga", "N", "Ga", "N", "Ga", "N", "Ga", "N", "Ga", "N", "Al", "N", "Al", "N", "Al", "N", "Al", "N", "Al", "N", "Al", "N", "Al", "N", "Al", "N", "Al", "N", "Al", "N", "Al", "N", "Ga", "N", "Al", "N", "Al", "N", "Ga", "N", "Al", "N", "Al", "N", "Al", "N", "Al", "N", "Al", "N", "Al", "N", "Al", "N", "Al", "N", "Al", "N"], "positions_A": [[0.0, 1.837, 1.291], [-0.0, 1.837, 3.243], [1.591, 0.919, 3.881], [1.591, 0.919, 0.652], [0.0, 1.837, 6.471], [-0.0, 1.837, 8.423], [1.591, 0.919, 9.062], [1.591, 0.919, 5.833], [0.0, 1.837, 11.652], [-0.0, 1.837, 13.604], [1.591, 0.919, 14.243], [1.591, 0.919, 11.014], [-1.591, 4.593, 1.291], [-1.591, 4.593, 3.243], [-0.0, 3.674, 3.881], [0.0, 3.674, 0.652], [-1.591, 4.593, 6.471], [-1.591, 4.593, 8.423], [-0.0, 3.674, 9.062], [0.0, 3.674, 5.833], [-1.591, 4.593, 11.652], [-1.591, 4.593, 13.604], [-0.0, 3.674, 14.243], [0.0, 3.674, 11.014], [3.182, 1.837, 1.291], [3.182, 1.837, 3.243], [4.773, 0.919, 3.881], [4.773, 0.919, 0.652], [3.182, 1.837, 6.471], [3.182, 1.837, 8.423], [4.773, 0.919, 9.062], [4.773, 0.919, 5.833], [3.182, 1.837, 11.652], [3.182, 1.837, 13.604], [4.773, 0.919, 14.243], [4.773, 0.919, 11.014], [1.591, 4.593, 1.291], [1.591, 4.593, 3.243], [3.182, 3.674, 3.881], [3.182, 3.674, 0.652], [1.591, 4.593, 6.471], [1.591, 4.593, 8.423], [3.182, 3.674, 9.062], [3.182, 3.674, 5.833], [1.591, 4.593, 11.652], [1.591, 4.593, 13.604], [3.182, 3.674, 14.243], [3.182, 3.674, 11.014], [0.007, 1.839, 16.76], [0.006, 1.837, 18.658], [1.591, 0.917, 19.215], [1.591, 0.919, 16.187], [0.003, 1.838, 21.672], [0.036, 1.859, 23.575], [1.591, 0.919, 24.153], [1.591, 0.915, 21.122], [-1.591, 4.594, 16.748], [-1.591, 4.596, 18.649], [-0.004, 3.674, 19.204], [-0.003, 3.672, 16.196], [-1.591, 4.593, 21.683], [-1.591, 4.593, 23.597], [-0.006, 3.672, 24.164], [-0.039, 3.656, 21.101], [3.175, 1.839, 16.76], [3.176, 1.837, 18.658], [4.773, 0.921, 19.2], [4.773, 0.921, 16.254], [3.179, 1.838, 21.672], [3.146, 1.859, 23.575], [4.773, 0.926, 24.166], [4.773, 0.959, 21.104], [1.591, 4.586, 16.755], [1.591, 4.589, 18.66], [3.186, 3.674, 19.204], [3.185, 3.672, 16.196], [1.591, 4.59, 21.674], [1.591, 4.553, 23.633], [3.188, 3.672, 24.164], [3.221, 3.656, 21.101], [0.007, 1.839, 26.633], [0.006, 1.837, 28.531], [1.591, 0.917, 29.088], [1.591, 0.919, 26.06], [-1.591, 4.594, 26.621], [-1.591, 4.596, 28.522], [-0.004, 3.674, 29.077], [-0.003, 3.672, 26.069], [3.175, 1.839, 26.633], [3.176, 1.837, 28.531], [4.773, 0.921, 29.073], [4.773, 0.921, 26.127], [1.591, 4.586, 26.628], [1.591, 4.589, 28.533], [3.186, 3.674, 29.077], [3.185, 3.672, 26.069]]}, "superlattice_after_relaxing": {"cell_A": [[6.364, 0.0, 0.0], [-3.182, 5.511, 0.0], [0.0, 0.0, 30.352]], "symbols": ["Ga", "N", "Ga", "N", "Ga", "N", "Ga", "N", "Ga", "N", "Ga", "N", "Ga", "N", "Ga", "N", "Ga", "N", "Ga", "N", "Ga", "N", "Ga", "N", "Ga", "N", "Ga", "N", "Ga", "N", "Ga", "N", "Ga", "N", "Ga", "N", "Ga", "N", "Ga", "N", "Ga", "N", "Ga", "N", "Ga", "N", "Ga", "N", "Al", "N", "Al", "N", "Al", "N", "Al", "N", "Al", "N", "Al", "N", "Al", "N", "Al", "N", "Al", "N", "Al", "N", "Al", "N", "Ga", "N", "Al", "N", "Al", "N", "Ga", "N", "Al", "N", "Al", "N", "Al", "N", "Al", "N", "Al", "N", "Al", "N", "Al", "N", "Al", "N", "Al", "N"], "positions_A": [[-0.001, 1.837, 1.279], [-0.0, 1.837, 3.242], [1.591, 0.919, 3.869], [1.591, 0.918, 0.643], [0.0, 1.837, 6.46], [0.0, 1.837, 8.424], [1.591, 0.919, 9.051], [1.591, 0.919, 5.833], [-0.0, 1.837, 11.641], [-0.0, 1.837, 13.604], [1.591, 0.919, 14.233], [1.591, 0.919, 11.014], [-1.591, 4.592, 1.282], [-1.591, 4.593, 3.244], [0.0, 3.674, 3.87], [-0.001, 3.675, 0.641], [-1.591, 4.593, 6.46], [-1.591, 4.593, 8.423], [0.0, 3.674, 9.051], [0.0, 3.674, 5.833], [-1.591, 4.593, 11.641], [-1.591, 4.592, 13.604], [0.0, 3.674, 14.235], [0.0, 3.674, 11.014], [3.183, 1.837, 1.279], [3.182, 1.837, 3.242], [4.773, 0.919, 3.87], [4.773, 0.918, 0.637], [3.182, 1.837, 6.46], [3.182, 1.837, 8.424], [4.773, 0.919, 9.05], [4.773, 0.919, 5.833], [3.182, 1.837, 11.641], [3.183, 1.837, 13.604], [4.773, 0.918, 14.234], [4.773, 0.919, 11.014], [1.591, 4.593, 1.279], [1.591, 4.593, 3.242], [3.182, 3.674, 3.87], [3.183, 3.675, 0.641], [1.591, 4.593, 6.46], [1.591, 4.593, 8.423], [3.182, 3.674, 9.051], [3.182, 3.674, 5.833], [1.591, 4.593, 11.641], [1.591, 4.593, 13.604], [3.182, 3.674, 14.235], [3.182, 3.674, 11.014], [0.001, 1.836, 16.756], [0.002, 1.835, 18.648], [1.591, 0.917, 19.218], [1.591, 0.919, 16.199], [0.003, 1.839, 21.682], [0.036, 1.859, 23.577], [1.591, 0.919, 24.167], [1.591, 0.916, 21.116], [-1.591, 4.594, 16.755], [-1.591, 4.595, 18.644], [-0.004, 3.673, 19.21], [0.001, 3.674, 16.204], [-1.591, 4.593, 21.691], [-1.591, 4.593, 23.597], [-0.007, 3.671, 24.179], [-0.038, 3.655, 21.098], [3.181, 1.836, 16.756], [3.18, 1.835, 18.648], [4.773, 0.922, 19.213], [4.773, 0.918, 16.204], [3.178, 1.839, 21.682], [3.146, 1.859, 23.577], [4.773, 0.927, 24.18], [4.773, 0.959, 21.106], [1.591, 4.593, 16.761], [1.591, 4.593, 18.656], [3.186, 3.673, 19.21], [3.181, 3.674, 16.204], [1.591, 4.589, 21.688], [1.591, 4.552, 23.637], [3.189, 3.671, 24.179], [3.22, 3.655, 21.098], [0.006, 1.84, 26.653], [0.004, 1.838, 28.542], [1.591, 0.918, 29.105], [1.591, 0.919, 26.067], [-1.591, 4.593, 26.642], [-1.591, 4.594, 28.535], [-0.0, 3.675, 29.101], [-0.003, 3.672, 26.075], [3.176, 1.84, 26.653], [3.178, 1.838, 28.542], [4.773, 0.918, 29.095], [4.773, 0.921, 26.132], [1.591, 4.586, 26.646], [1.591, 4.589, 28.538], [3.182, 3.675, 29.101], [3.185, 3.672, 26.075]]}, "run_times": ["r²SCAN+rVV10 relaxation of a strained layer in VASP, 2 runs (4 to 32 atoms): 84 to 709 s each on 16 vCPUs (Intel Xeon).", "r²SCAN and HSE06 levels of a strained layer in VASP, 2 runs (4 to 32 atoms): 319 to 1,027 s each on 16 vCPUs (AMD EPYC).", "r²SCAN levels of a strained layer, without and with spin–orbit coupling, in VASP, 2 runs (4 to 32 atoms): 88 to 379 s each on 16 vCPUs (AMD EPYC, Intel Xeon).", "r²SCAN relaxation of the superlattice in VASP, 2 runs (96 atoms): 1,094 to 1,180 s each on 60 vCPUs (AMD EPYC, Intel Xeon)."]}